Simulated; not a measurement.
{"formula": "Ba2AgTeO6", "space_group": "I4/m", "property": "Bader charges", "method": {"name": "r²SCAN, with Bader's analysis of the density", "program": "our DFT code", "known_error": "In our tests on over 100 crystals, our DFT code's and VASP's mean charges of an element differed by 0.01 e in the median, and by about 0.3 e at most, in perchlorates, where our DFT code's match a calculation with all the electrons."}, "notes": ["Sites are numbered by element in the order of the structure's list, and are given only where an element's atoms differ by 0.05 e or more.", "A Bader charge is not an oxidation state: in a salt it's usually smaller, and in an alloy it also counts how the atoms share the space.", "Our own script averages the atoms' charges, and gives any maximum of the density on a bond between two like atoms of a non-metal or metalloid to those atoms.", "The values leave out spin–orbit coupling.", "The remaining notes are on the crystal's structure and ground state.", "r²SCAN can choose the wrong magnetic order, or give one to a crystal that really has none."], "caution": "The crystal's structure or ground state is in some doubt; see the notes after the results.", "structure": {"cell": {"a": 5.741, "c": 8.952}, "sites": [["Ag", "2a", 0, 0, 0], ["Ba", "4d", 0, 0.5, 0.25], ["Te", "2b", 0, 0, 0.5], ["O", "4e", 0, 0, 0.2858], ["O", "8h", 0.2197, 0.3081, 0]], "relaxed_in": "r²SCAN", "starting_structure": "a calculated one, made by putting other elements into a structure from the Materials Project or the Crystallography Open Database and relaxing it with the learned potential PET-OMat"}, "values": {"mean_charges_e": {"Ag": 1.05, "Ba": 1.61, "Te": 3.34, "O": -1.27}, "charges_of_unlike_sites_e": {"O1": -1.31, "O2": -1.25}, "mean_basin_volumes_Å3": {"Ag": 14.6, "Ba": 22.5, "Te": 8.5, "O": 13.2}}, "ground_state": {"method": "r²SCAN", "program": "our DFT code", "energy_above_hull_meV_per_atom": 0, "magnetic_order": "antiferromagnetic"}, "notes_on_the_results": {"notes": ["The remaining notes are on the crystal's structure and ground state.", "Without a U, the gap in r²SCAN of a compound with moments on an open d shell can be several times too narrow."]}, "run_times": {"this_property": ["Our DFT code, r²SCAN single point with Bader charges (20 atoms, 256 k-points, spin-polarised): 1.7 min on 16 vCPUs (AMD EPYC)."]}}